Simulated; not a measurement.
{"formula": "FePd4Au3", "space_group": "P4/mmm", "property": "magnetic moments under pressure", "method": {"name": "r²SCAN, from cells of slightly less and more volume with the shape and atoms relaxed, at 0 K", "program": "dft", "known_error": "In our tests of r²SCAN on three strongly magnetic metals, the net moment's fall with pressure was within 12% of the measured one in two of them, but three times too small in YFe₂, and in 29 crystals whose d ln m/d ln V was 1 or more, another meta-GGA found no magnetic order in half, and typically differed by a factor of two in the rest."}, "notes": ["The values leave out spin–orbit coupling.", "The remaining notes are on the crystal's structure and ground state.", "r²SCAN can give a metal moments that are too large, or that the real one lacks, and can choose the wrong order."], "values": {"log_moment_slope_with_log_volume": 0.08, "hydrostatic_bulk_modulus_GPa": 170}, "structure": {"cell": {"a": 4.047, "c": 7.631}, "sites": [["Fe", "1a", 0, 0, 0], ["Pd", "4i", 0, 0.5, 0.2377], ["Au", "1b", 0, 0, 0.5], ["Au", "1c", 0.5, 0.5, 0], ["Au", "1d", 0.5, 0.5, 0.5]], "relaxed_in": "r²SCAN", "starting_structure": "a guess, made by putting other elements into another crystal's structure, and relaxing or resizing it with learned potentials"}, "ground_state": {"method": "r²SCAN", "program": "dft", "energy_above_hull_meV_per_atom": 0, "magnetic_order": "ferromagnetic"}, "notes_on_the_results": {"notes": ["With 2% less and more volume (steps of 0.02 in ln V), and the shape and atoms relaxed, in the same magnetic order, the pressure changes by +3.59 and −3.21 GPa, which is a bulk modulus of 170 GPa. Each 1% of volume changes a by 0.40% and c by 0.19%.", "The integral of the spin density's size, which is 0.59 μB per atom, changes by −0.17% when squeezed and by +0.17% when stretched, so d ln m/d ln V is 0.08. The net moment changes by −0.003 and +0.008 μB per formula unit."]}, "run_times": {"this_property": ["r²SCAN relaxation in a fixed cell, 5 runs (8 atoms, 720 k-points, spin-polarised): from 14 s (1 step) to 22 s (3 steps) on 16 vCPUs (AMD EPYC), summing to 88 s."]}}